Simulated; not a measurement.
{"series": "CH3CNC* + O* → CH2CNC* + OH*, on the clean faces of conductors", "what_changes": "the face", "about": "These values are gathered from the members' own records, and the series may have further members that aren't given here. A pair of members is compared in the methods that have both. The methods disagree on it if two put it in opposite orders, each by more than any stated margin, and it's otherwise too close to tell if one is within that margin. Signs are counted likewise. A percentage is null where the mean size is within the margin. Agreement between methods doesn't show that they're right.", "quantities": [{"quantity": "the reaction's energy, in eV", "methods_and_checks": ["Plane-wave PAW DFT. rev-vdW-DF2 made the structures and vibrations, from starts that learned potentials proposed, and r²SCAN+rVV10, optB88-vdW and RPBE are single points on those structures. optB88-vdW is close kin to rev-vdW-DF2, so their agreement shows little, and RPBE has no dispersion, so it binds large fragments too weakly. A star marks what is adsorbed. Each fragment is alone in its cell on a clean face, where a film that grows is crowded and rough. Energies are electronic, with no zero-point energy unless they say so. Against 9 binding energies of H, O and small molecules on Ru, Rh and Ir, derived from measurements, the mean absolute error was 0.33 eV (29% of the mean size) in rev-vdW-DF2, 0.49 (43%) in r²SCAN+rVV10, 0.33 (29%) in optB88-vdW and 0.29 (25%) in RPBE. In rev-vdW-DF2, all of them were too strong. RPBE's error is mostly that of NH₃ and two alkanes, which it binds too weakly or not at all. In rev-vdW-DF2, 7 differences between them of over 0.2 eV (0.61 on average) were 25% off, and 100% had the right sign. So rev-vdW-DF2 missed our pass mark (0.2 eV and 25%, with differences under 50% off and 85% right in sign). Trends between faces are barely tested. No measured case had a halogen, a precursor or a large ligand, or was on Mo or a compound."], "members": [{"member": "Rh(111)", "rev-vdW-DF2": 0.24, "r²SCAN+rVV10": 0.1, "optB88-vdW": 0.35, "RPBE": 0.6}, {"member": "Ru(0001)", "rev-vdW-DF2": 0.49, "r²SCAN+rVV10": 0.55, "optB88-vdW": 0.53, "RPBE": 0.56}, {"member": "Ru(10-15)", "rev-vdW-DF2": 0.31, "r²SCAN+rVV10": 0.26, "optB88-vdW": 0.35, "RPBE": 0.43}], "agreement": {"margin": 0.05, "all methods but RPBE": {"on_each_member's_sign": {"agree": 3, "disagree": 0}, "on_each_pair's_order": {"agree": 2, "disagree": 0, "too_close_to_tell": 1}}, "all methods": {"on_each_member's_sign": {"agree": 3, "disagree": 0}, "on_each_pair's_order": {"agree": 1, "disagree": 1, "too_close_to_tell": 1}}, "r²SCAN+rVV10 against rev-vdW-DF2": {"on_each_member's_sign": {"agree": 3, "disagree": 0}, "on_each_pair's_order": {"agree": 3, "disagree": 0}, "mean_difference": -0.0433, "mean_absolute_difference_as_percent_of_the_mean_size": 24.0, "mean_absolute_difference_in_changes_between_members_as_percent_of_their_mean_size": 80.0}, "optB88-vdW against rev-vdW-DF2": {"on_each_member's_sign": {"agree": 3, "disagree": 0}, "on_each_pair's_order": {"agree": 2, "disagree": 0, "too_close_to_tell": 1}, "mean_difference": 0.0633, "mean_absolute_difference_as_percent_of_the_mean_size": 18.3, "mean_absolute_difference_in_changes_between_members_as_percent_of_their_mean_size": 28.0}, "RPBE against rev-vdW-DF2": {"on_each_member's_sign": {"agree": 3, "disagree": 0}, "on_each_pair's_order": {"agree": 1, "disagree": 1, "too_close_to_tell": 1}, "mean_difference": 0.183, "mean_absolute_difference_as_percent_of_the_mean_size": 52.9, "mean_absolute_difference_in_changes_between_members_as_percent_of_their_mean_size": 116.0}}}, {"quantity": "the barrier, as the rise from the reactants to the highest of them, the top and the products, in eV", "methods_and_checks": ["Plane-wave PAW DFT. rev-vdW-DF2 made the structures and vibrations, from starts that learned potentials proposed, and r²SCAN+rVV10, optB88-vdW and RPBE are single points on those structures. optB88-vdW is close kin to rev-vdW-DF2, so their agreement shows little, and RPBE has no dispersion, so it binds large fragments too weakly. A star marks what is adsorbed. Each fragment is alone in its cell on a clean face, where a film that grows is crowded and rough. Energies are electronic, with no zero-point energy unless they say so. Against 15 barriers of small molecules on Ru, Rh, Ir and NiAl, derived from measurements (three are those of functionals that match molecular beams, one of them RPBE), the mean absolute error was 0.41 eV (46% of the mean size) in rev-vdW-DF2, 0.50 (55%) in r²SCAN+rVV10, 0.35 (39%) in optB88-vdW and 0.16 (18%) in RPBE. On average rev-vdW-DF2 put the 7 from the gas 0.56 eV (77%) too low, the 5 splittings on the surface 0.29 eV (31%) too low and the 3 recombinations 0.28 eV (22%) too high. In rev-vdW-DF2, 29 differences between them of over 0.2 eV (0.87 on average) were 58% off, and 86% had the right sign. So rev-vdW-DF2 missed our pass mark (0.2 eV and 25%, with differences under 50% off and 85% right in sign). RPBE met it. Trends between faces are barely tested. No measured case had a halogen, a precursor or a large ligand, or was on Mo or a silicide."], "members": [{"member": "Rh(111)", "rev-vdW-DF2": 1.08, "r²SCAN+rVV10": 1.09, "optB88-vdW": 1.14, "RPBE": 1.3}, {"member": "Ru(0001)", "rev-vdW-DF2": 1.38, "r²SCAN+rVV10": 1.45, "optB88-vdW": 1.46, "RPBE": 1.49}, {"member": "Ru(10-15)", "rev-vdW-DF2": 1.63, "r²SCAN+rVV10": 1.72, "optB88-vdW": 1.66, "RPBE": 1.72}], "agreement": {"margin": 0.05, "all methods but RPBE": {"on_each_member's_sign": {"agree": 3, "disagree": 0}, "on_each_pair's_order": {"agree": 3, "disagree": 0}}, "all methods": {"on_each_member's_sign": {"agree": 3, "disagree": 0}, "on_each_pair's_order": {"agree": 3, "disagree": 0}}, "r²SCAN+rVV10 against rev-vdW-DF2": {"on_each_member's_sign": {"agree": 3, "disagree": 0}, "on_each_pair's_order": {"agree": 3, "disagree": 0}, "mean_difference": 0.0567, "mean_absolute_difference_as_percent_of_the_mean_size": 4.2, "mean_absolute_difference_in_changes_between_members_as_percent_of_their_mean_size": 14.5}, "optB88-vdW against rev-vdW-DF2": {"on_each_member's_sign": {"agree": 3, "disagree": 0}, "on_each_pair's_order": {"agree": 3, "disagree": 0}, "mean_difference": 0.0567, "mean_absolute_difference_as_percent_of_the_mean_size": 4.2, "mean_absolute_difference_in_changes_between_members_as_percent_of_their_mean_size": 9.1}, "RPBE against rev-vdW-DF2": {"on_each_member's_sign": {"agree": 3, "disagree": 0}, "on_each_pair's_order": {"agree": 3, "disagree": 0}, "mean_difference": 0.14, "mean_absolute_difference_as_percent_of_the_mean_size": 10.3, "mean_absolute_difference_in_changes_between_members_as_percent_of_their_mean_size": 23.6}}}]}